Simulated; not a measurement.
{"formula": "K3Sb", "space_group": "Fm-3m", "property": "surface energy and band edges", "of": {"face": "(1 1 0)", "termination": "K3Sb, with K3Sb at 2.96 Å beneath it as cut"}, "method": {"name": "r²SCAN+rVV10 on a slab, with HSE06 for the band edges that are marked so", "program": "dft", "known_error": "In our tests on ten faces, ionisation energies were on average 0.4 eV off in HSE06 and 0.8 in r²SCAN, and up to 1.1 and 1.7 too low (MgO), and seven faces' affinities 0.3 and 0.4 eV off on average, and up to 0.9 and 1.2; the surface energy is untested."}, "notes": ["The band edges are the crystal's own, and leave out the face's states in the gap.", "The cut breaks 8.1 K–Sb (3.63 Å) bonds per nm², besides 16.1 K–K (3.63 to 4.19 Å) and 8.1 K–Sb (4.19 Å) contacts, for the two new faces together.", "The slab is bare and stoichiometric. A learned potential (PET-OMat) chose its cut and starting positions, from which r²SCAN+rVV10 relaxed it, with its middle held. A reconstruction may have been missed.", "The remaining notes are on the crystal's structure and ground state.", "The gap in r²SCAN+rVV10 is typically 20 to 30% too narrow, by our tests.", "With spin–orbit coupling a gap in r²SCAN+rVV10 is usually too narrow, so it needn't be nearer the real one than the gap without."], "values": {"surface_energy_J_per_m2": 0.37, "ionisation_energy_eV": 3.15, "electron_affinity_eV": 1.75, "ionisation_energy_hse06_eV": 3.23, "electron_affinity_hse06_eV": 1.76, "gap_at_face_eV": 0.76, "filled_surface_states_above_valence_top_eV": 0.27, "empty_surface_states_below_conduction_bottom_eV": 0.38, "tensile_surface_stress_averaged_over_directions_N_per_m": 0.2, "outer_atoms_move_out_from_slab_middle_A": {"K": {"least": -0.48, "greatest": 0.45}, "Sb": -0.21}}, "measured": ["Measured on K3Sb (cubic, Fm-3m): electron affinity 0.9 eV (p-type photocathode).", "Measured on K3Sb (cubic, Fm-3m): electron affinity 0.9 eV (p-type).", "Measured on K3Sb (phase not stated): ionisation energy 2.6 eV (film, effective photoemission threshold of photocathode).", "Measured on K3Sb (phase not stated): ionisation energy 2.6 eV (film, photoelectric threshold energy, photoemission threshold)."], "structure": {"cell": {"a": 8.382}, "sites": [["K", "4a", 0, 0, 0], ["K", "8c", 0.25, 0.25, 0.25], ["Sb", "4b", 0.5, 0.5, 0.5]], "relaxed_in": "r²SCAN+rVV10", "starting_structure": "a measured one from the Crystallography Open Database", "slab": {"atoms": 28, "thickness_A": 20.7, "surface_cell": {"a": 5.93, "b": 8.38, "gamma": 90.0}}}, "ground_state": {"method": "r²SCAN+rVV10", "program": "dft", "energy_above_hull_meV_per_atom": 0, "magnetic_order": "none"}, "notes_on_the_results": {"notes": ["The values leave out spin–orbit coupling, which takes the crystal's gap from 1.40 to 1.27 eV, and can move both band edges."]}, "run_times": {"this_property": ["The learned potential PET-OMat, first guess at the structure, which DFT may not use (4 atoms): 10 s on 4 vCPUs (AMD EPYC).", "The learned potential PET-OMat, screening and relaxations of candidate slabs, 3 runs (at most 128 atoms): from 43 s (1 face) to 2.2 min (9 faces) on 16 vCPUs, summing to 3.9 min.", "r²SCAN+rVV10 relaxation in a fixed cell, 5 runs (cell with vacuum): from 20 s (20 atoms, 6 k-points, 5 steps) to 62 s (48 atoms, 9 k-points, 5 steps) on 16 vCPUs (Intel Xeon), summing to 3.4 min.", "r²SCAN+rVV10 single point, 5 runs (cell with vacuum): from 13 s (28 atoms, 20 k-points) to 87 s (48 atoms, 16 k-points) on 16 vCPUs, summing to 3.2 min.", "r²SCAN+rVV10 single point, 5 runs: from 10 s (4 atoms, 240 k-points) to 57 s (32 atoms, 4 k-points, cell with vacuum) on 4 vCPUs (Intel Xeon), summing to 2.1 min.", "r²SCAN+rVV10 single point with band energies, 2 runs (cell with vacuum): 78 s (28 atoms, 20 k-points, bands at 22 k-points) and 1.7 min (48 atoms, 16 k-points, bands at 16 k-points) on 16 vCPUs (Intel Xeon).", "r²SCAN+rVV10 single point with band energies, 2 runs (4 atoms, bands at 1 k-point): 3 s (5×5×5 k-mesh) and 6 s (4×4×4 k-mesh) on 4 vCPUs (Intel Xeon).", "HSE06 single point, 3 runs: from 7 s (4 atoms, 5×5×5 k-mesh) to 95 s (32 atoms, 4 k-points, cell with vacuum) on 16 vCPUs (Intel Xeon), summing to 2.9 min.", "Together these used 4.5 vCPU-hours.", "These runs were for 3 cuts of its faces together."]}}